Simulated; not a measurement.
{"formula": "VHCl4", "space_group": "C2/c", "property": "Bader charges", "method": {"name": "r²SCAN+U+rVV10 (U = 1 eV on V), with Bader's analysis of the density", "program": "our DFT code", "known_error": "In our tests on over 100 crystals, our DFT code's and VASP's mean charges of an element differed by 0.01 e in the median, and by about 0.3 e at most, in perchlorates, where our DFT code's match a calculation with all the electrons."}, "notes": ["Sites are numbered by element in the order of the structure's list, and are given only where an element's atoms differ by 0.05 e or more.", "A Bader charge is not an oxidation state: in a salt it's usually smaller, and in an alloy it also counts how the atoms share the space.", "Our own script averages the atoms' charges, and gives any maximum of the density on a bond between two like atoms of a non-metal or metalloid to those atoms.", "The remaining notes are on the crystal's structure and ground state.", "In our tests on five chlorides and bromides, the gap in r²SCAN with a U was up to 1.5 eV too narrow.", "r²SCAN+U+rVV10 can choose the wrong magnetic order, or give one to a crystal that really has none."], "caution": "The crystal's structure or ground state is in some doubt; see the notes after the results.", "values": {"mean_charges_e": {"V": 1.77, "H": 0.43, "Cl": -0.55}, "charges_of_unlike_sites_e": {"Cl1": -0.59, "Cl2": -0.5}, "mean_basin_volumes_Å3": {"V": 9.3, "H": 2.7, "Cl": 28.3}}, "structure": {"cell": {"a": 5.559, "b": 16.75, "c": 6.158, "beta": 92.88}, "sites": [["V", "4e", 0, 0.0506, 0.25], ["H", "4e", 0, 0.6478, 0.25], ["Cl", "8f", 0.2359, 0.0483, 0.5904], ["Cl", "8f", 0.2455, 0.3475, 0.8833]], "relaxed_in": "r²SCAN+U+rVV10 (U = 1 eV on V)", "starting_structure": "a calculated one from the Alexandria database"}, "ground_state": {"method": "r²SCAN+U+rVV10", "program": "our DFT code", "energy_above_hull_meV_per_atom": 52, "magnetic_order": "ferromagnetic", "kind_of_order_is_decided_in_this_method": false}, "notes_on_the_results": {"notes": ["The basins leave out 12% of the cell, where the density is under 0.001 electrons per bohr³.", "The remaining notes are on the crystal's structure and ground state.", "The magnetic order is undecided, since the lowest states are too close to rank with confidence.", "The gap depends on the order: in r²SCAN+U+rVV10 and on the same k-points, another state, with opposed spins and no net moment, has a gap that is 0.13 eV wider."]}, "run_times": {"this_property": ["Our DFT code, r²SCAN+U+rVV10 single point with Bader charges (12 atoms, 144 k-points, spin-polarised): 36 s on 16 vCPUs (Intel Xeon)."]}}